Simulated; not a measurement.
{"formula": "La3Pd2Al7", "space_group": "R-3m", "property": "Bader charges", "method": {"name": "r²SCAN, with Bader's analysis of the density", "program": "our DFT code", "known_error": "In our tests on over 100 crystals, our DFT code's and VASP's mean charges of an element differed by 0.01 e in the median, and by about 0.3 e at most, in perchlorates, where our DFT code's match a calculation with all the electrons."}, "notes": ["Sites are numbered by element in the order of the structure's list, and are given only where an element's atoms differ by 0.05 e or more.", "A Bader charge is not an oxidation state: in a salt it's usually smaller, and in an alloy it also counts how the atoms share the space.", "Our own script averages the atoms' charges, and gives any maximum of the density on a bond between two like atoms of a non-metal or metalloid to those atoms.", "Electrons between the atoms, as in an electride, count as an atom's unless the density has a maximum there."], "structure": {"cell": {"a": 5.641, "c": 26.725}, "sites": [["La", "3a", 0, 0, 0], ["La", "6c", 0, 0, 0.1453], ["Pd", "6c", 0, 0, 0.3365], ["Al", "3b", 0, 0, 0.5], ["Al", "18h", 0.1633, 0.8367, 0.2561]], "relaxed_in": "r²SCAN", "starting_structure": "a calculated one from the Alexandria database"}, "values": {"mean_charges_e": {"La": 1.21, "Pd": -2.17, "Al": 0.1}, "charges_of_unlike_sites_e": {"La1": 1.48, "La2": 1.08, "Al1": -0.56, "Al2": 0.21}, "mean_basin_volumes_Å3": {"La": 23.0, "Pd": 26.2, "Al": 17.7}}, "ground_state": {"method": "r²SCAN", "program": "our DFT code", "energy_above_hull_meV_per_atom": 0, "magnetic_order": "none"}, "run_times": {"this_property": ["Our DFT code, r²SCAN single point with Bader charges (12 atoms, 392 k-points): 35 s on 4 vCPUs (AMD EPYC)."]}}